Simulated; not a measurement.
{"formula": "Ba8EuB6N12", "space_group": "Pm-3m", "property": "Bader charges", "method": {"name": "r²SCAN, with Bader's analysis of the density", "program": "our DFT code", "known_error": "In our tests on over 100 crystals, our DFT code's and VASP's mean charges of an element differed by 0.01 e in the median, and by about 0.3 e at most, in perchlorates, where our DFT code's match a calculation with all the electrons."}, "notes": ["A Bader charge is not an oxidation state: in a salt it's usually smaller, and in an alloy it also counts how the atoms share the space.", "Our own script averages the atoms' charges, and gives any maximum of the density on a bond between two like atoms of a non-metal or metalloid to those atoms.", "The remaining notes are on the crystal's structure and ground state.", "r²SCAN can make the volume of a compound of divalent Eu 5% too small.", "r²SCAN puts europium's filled 4f states too high, so the real gap may be much wider than r²SCAN's.", "r²SCAN can choose the wrong magnetic order, or give one to a crystal that really has none."], "caution": "The crystal's structure or ground state is in some doubt; see the notes after the results.", "structure": {"cell": {"a": 7.956}, "sites": [["Ba", "8g", 0.2619, 0.2619, 0.2619], ["Eu", "1a", 0, 0, 0], ["B", "3c", 0, 0.5, 0.5], ["B", "3d", 0.5, 0, 0], ["N", "6e", 0.3299, 0, 0], ["N", "6f", 0.1683, 0.5, 0.5]], "relaxed_in": "r²SCAN", "starting_structure": "a calculated one from the Materials Project"}, "values": {"mean_charges_e": {"Ba": 1.5, "Eu": 1.57, "B": 2.07, "N": -2.17}, "mean_basin_volumes_Å3": {"Ba": 25.5, "Eu": 17.9, "B": 4.0, "N": 21.4}}, "ground_state": {"method": "r²SCAN", "program": "our DFT code", "energy_above_hull_meV_per_atom": 0, "magnetic_order": "ferromagnetic", "kind_of_order_is_decided_in_this_method": false}, "notes_on_the_results": {"notes": ["The remaining notes are on the crystal's structure and ground state.", "The magnetic order is undecided, since the lowest states are too close to rank with confidence. The spins lie 8.0 Å or more apart and hardly couple, so they would be paramagnetic at all but the lowest temperatures."]}, "run_times": {"this_property": ["Our DFT code, r²SCAN single point with Bader charges (27 atoms, 128 k-points, spin-polarised): 16 s on 16 vCPUs (AMD EPYC)."]}}